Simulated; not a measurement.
{"formula": "BaMnCr2O8", "space_group": "P-3m1", "property": "band gap", "method": {"name": "HSE06, without phonons or spin–orbit coupling", "program": "dft", "known_error": "In our tests on 44 magnetic insulators of 3d metals, HSE06 missed the measured gap, mostly an edge of absorption, by 0.7 eV on average, and was usually too wide."}, "notes": ["Excitations within a partly filled d shell can absorb light far below this gap.", "The remaining notes are on the crystal's structure and ground state.", "r²SCAN+U can choose the wrong magnetic order, or give one to a crystal that really has none."], "caution": "The crystal's structure or ground state is in some doubt; see the notes after the results.", "values": {"band_gap_eV": 2.73, "gap_type": "direct", "valence_top_at": "L", "conduction_bottom_at": "L", "least_direct_gap_eV": 2.73, "sizes_of_the_largest_moments_within_atomic_spheres_μB": {"Mn": 4.12, "Cr": 0.14}}, "structure": {"cell": {"a": 5.486, "c": 7.303}, "sites": [["Ba", "1a", 0, 0, 0], ["Mn", "1b", 0, 0, 0.5], ["Cr", "2d", "1/3", "2/3", 0.2436], ["O", "2d", "1/3", "2/3", 0.0208], ["O", "6i", 0.1688, 0.8312, 0.3141]], "relaxed_in": "r²SCAN+U (U = 1.7 eV on Mn and 1 eV on Cr)", "starting_structure": "a calculated one from the Alexandria database"}, "ground_state": {"method": "r²SCAN+U", "program": "dft", "energy_above_hull_meV_per_atom": 48, "band_gap_eV": 1.8, "magnetic_order": "ferromagnetic", "kind_of_order_is_decided_in_this_method": false}, "notes_on_the_results": {"notes": ["Both edges belong to the majority spin.", "The valence bands are as high at Γ, to within 0.01 eV.", "The conduction bands are as low at Γ, to within 0.01 eV.", "The remaining notes are on the crystal's structure and ground state.", "The magnetic order is undecided, since the lowest states are too close to rank with confidence.", "The gap depends on the order: in r²SCAN+U and on the same k-points, another state, with opposed spins and no net moment, has a gap that is 0.07 eV wider."]}, "run_times": {"this_property": ["HSE06 single point with band energies (12 atoms, 36 k-points, bands at 3 k-points, spin-polarised): 29 s on 16 vCPUs (AMD EPYC)."]}}